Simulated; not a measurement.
{"formula": "SrCu3O4", "space_group": "P4/mmm", "property": "relaxed structure and formation energy", "method": {"name": "r²SCAN", "program": "dft", "known_error": "On oxides and halides in our tests, it missed measured formation enthalpies by 0.07 eV per atom and volumes by 1% on average. Its competing phases and elements may have used one too. Put on one zero, their energies agreed within 0.13 meV per atom in nine of ten, but about one magnetic run in fifty ended in another state."}, "notes": ["A learned potential took the relaxation's first steps, and DFT finished it. No distortion of lower symmetry was looked for, except any that an order of spins or orbitals brings, so the crystal may be unstable against one.", "The hull is built from a list of measured and predicted phases of these elements, in the same method. Most of those were relaxed by a learned potential and then loosely by DFT, which in a few left the potential's cell as it was.", "In our tests the cohesive energies of 22 transition metals missed by 0.4 eV per atom on average, and a compound carries its elements' errors in proportion.", "A label such as Cu1 counts that element's sites, in the structure's order.", "The formation energy is relative to fcc Sr (ferromagnetic in r²SCAN, unlike the real metal; the moments lower that metal by about 8 meV per Sr atom), fcc Cu and O₂ molecules.", "Without a U, r²SCAN can turn an insulating oxide or halide with moments into a metal.", "r²SCAN can give a metal moments that are too large, or that the real one lacks, and can choose the wrong order."], "caution": "Some of these results are doubtful; see the notes after them.", "structure": {"cell": {"a": 5.461, "c": 3.56}, "sites": [["Sr", "1a", 0, 0, 0], ["Cu", "1d", 0.5, 0.5, 0.5], ["Cu", "2e", 0, 0.5, 0.5], ["O", "4k", 0.2509, 0.2509, 0.5]], "relaxed_in": "r²SCAN", "before_relaxation": {"source": "a calculated one from the Open Quantum Materials Database", "space_group": "P4/mmm", "cell": {"a": 5.458, "c": 3.496}, "sites": [["Sr", "1a", 0, 0, 0], ["Cu", "1d", 0.5, 0.5, 0.5], ["Cu", "2e", 0, 0.5, 0.5], ["O", "4k", 0.2539, 0.2539, 0.5]]}}, "values": {"formation_energy_eV_per_atom": -1.317, "energy_above_hull_meV_per_atom": 38, "cohesive_energy_eV_per_atom": 4.42, "band_gap_eV": 0.0, "states_at_fermi_level_per_eV_per_atom": 0.16, "unenhanced_sommerfeld_coefficient_mJ_per_K2_per_mol_of_atoms": 0.37, "density_g_per_cm3": 5.35, "volume_Å3_per_atom": 13.27, "magnetic_order": "antiferromagnetic", "kind_of_order_is_decided_in_this_method": false, "net_moment_μB_per_formula_unit": 0.0, "dimensions_of_bonding": 3, "is_polar": false, "nearest_neighbours_Å": {"Cu–O": 1.92, "Sr–O": 2.63}, "neighbours": {"Sr": "8 O at 2.63 Å [distorted SrO₈ cube]", "Cu1": "4 O at 1.92 Å [CuO₄ square]", "Cu2": "4 O at 1.93 Å [CuO₄ square]", "O": "3 Cu (1 at 1.92 and 2 at 1.93 Å) and 2 Sr at 2.63 Å"}, "shortest_distances_of_other_pairs_Å": {"Cu–Cu": 2.73, "Sr–Cu": 3.26, "Sr–Sr": 3.56}, "lowest_mixture_of_other_formulas": [{"formula": "CuO", "space_group": "C2/c", "share_of_atoms": 0.5, "formation_energy_eV_per_atom": -0.771, "structure_is_from": "the Materials Project"}, {"formula": "SrCuO2", "space_group": "Cmcm", "share_of_atoms": 0.5, "formation_energy_eV_per_atom": -1.941, "structure_is_from": "the Materials Project"}], "energy_above_that_mixture_meV_per_atom": 38}, "notes_on_the_results": {"notes": ["The states at the Fermi level are averaged over about 0.1 eV. Its bands overlap so little that this average may be what gives it most of them, so they and the Sommerfeld coefficient are only rough.", "Through its 8 O, Sr shares faces with 2 Sr, edges with 8 Cu, and corners with 8 Cu. Through its 4 O, Cu1 shares edges with 4 Cu, and corners with 8 Sr. Through its 4 O, Cu2 shares edges with 4 Sr and 2 Cu, and corners with 4 Cu (Cu–O–Cu 180°).", "Another structure of this formula, one built by analogy in space group Cmmm, lies 11 meV per atom below the crystal. That structure has a formation energy of −1.328 eV per atom and 13.3 Å³ per atom, and is listed with 8 atoms in its primitive cell. On its own mesh of k-points, that structure's gap is 0.5 eV in r²SCAN (a full calculation may find another magnetic order, and a gap that differs by about 1 eV).", "The magnetic order is undecided, since the lowest states are too close to rank with confidence.", "It has no gap, as the valence and conduction bands overlap, by at least 0.20 eV."]}, "run_times": {"relaxation_and_ground_state": ["The learned potential PET-MAD, first guess at the structure, which DFT may not use (8 atoms): 11 s on 4 vCPUs (Intel Xeon).", "r²SCAN single point, 13 runs: from 5 s (8 atoms, 160 k-points, light settings) to 26 s (16 atoms, 80 k-points, spin-polarised, light settings) on 4 vCPUs (AMD EPYC), summing to 2.8 min.", "r²SCAN single point, 2 runs (spin-polarised): 15 s (8 atoms, 980 k-points) and 19 s (16 atoms, 490 k-points) on 16 vCPUs.", "r²SCAN relaxation, 4 runs (spin-polarised): from 6 s (8 atoms, 350 k-points, 5 steps) to 16 s (8 atoms, 882 k-points, 4 steps) on 16 vCPUs (AMD EPYC), summing to 44 s.", "r²SCAN single point with band energies, 3 runs (16 atoms, 490 k-points, spin-polarised): from 19 s (bands at 15 k-points) to 59 s (bands at 569 k-points) on 16 vCPUs (AMD EPYC), summing to 1.9 min.", "Together these used 63 vCPU-minutes."]}}